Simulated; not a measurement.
{"formula": "K2PbF6", "space_group": "P-3m1", "property": "band gap", "method": {"name": "HSE06, without phonons or spin–orbit coupling, but for the values that name the coupling", "program": "dft"}, "notes": ["The change that spin–orbit coupling makes to the gap is from HSE06 made self-consistent with it."], "values": {"band_gap_eV": 5.52, "gap_type": "indirect, but nearly direct", "valence_top_at": "M", "conduction_bottom_at": "Γ", "least_direct_gap_eV": 5.55, "least_direct_gap_at": "Γ", "band_gap_with_spin_orbit_eV": 5.53, "least_direct_gap_with_spin_orbit_eV": 5.55}, "structure": {"cell": {"a": 6.019, "c": 4.565}, "sites": [["K", "2d", "1/3", "2/3", 0.2906], ["Pb", "1a", 0, 0, 0], ["F", "6i", 0.1692, 0.8308, 0.7608]], "relaxed_in": "r²SCAN", "starting_structure": "a calculated one, made by putting other elements into a structure from the Materials Project or the Crystallography Open Database and relaxing it with the learned potential PET-OMat"}, "ground_state": {"method": "r²SCAN", "program": "dft", "energy_above_hull_meV_per_atom": 0, "band_gap_eV": 4.24, "band_gap_with_spin_orbit_eV": 4.25, "magnetic_order": "none"}, "notes_on_the_results": {"on_the_method": {"known_error": "In our tests on ten ionic halides to which it gave 4 to 6 eV, HSE06 was 1.1 to 2.6 eV narrower than the measured band gap."}}, "run_times": {"this_property": ["HSE06 single point with band energies, 2 runs (9 atoms, 36 k-points): 7 s (bands at 1 k-point) and 11 s (bands at 4 k-points) on 16 vCPUs (Intel Xeon).", "HSE06+SOC single point with band energies (9 atoms, 36 k-points, bands at 1 k-point): 62 s on 16 vCPUs (Intel Xeon).", "Together these used 21 vCPU-minutes."]}}